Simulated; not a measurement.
{"formula": "V2Pd8Ge", "space_group": "Immm", "property": "magnetic ground state among collinear orders", "method": {"name": "r²SCAN", "program": "dft", "known_error": "On metals of V to Ni other than oxides and halides in our tests, it told rightly whether a magnet has a net moment or is an antiferromagnet in 82 of 96, made strong magnets' net moments 14% too large on average, and gave moments to 13 of 22 that have no magnetic order. Its competing phases and elements may have used any of our builds. Put on one zero, their energies agreed within 0.13 meV per atom in nine of ten, but about one magnetic run in fifty ended in another state."}, "notes": ["The moments are spins alone, and a site's is that within a sphere whose radius is about 0.4 of its atom's shortest bond.", "A label such as Pd1 counts that element's sites, in the structure's order.", "Plain r²SCAN's moments in the antiferromagnetic metals that we tested were about right where the measured ones are large, but 1 to 2 μB too high where those are about 2 μB or less. Plain r²SCAN also gives moments, small or large, to many metals that have no magnetic order."], "caution": "Some of these results are doubtful; see the notes after them.", "values": {"magnetic_order": "antiferromagnetic", "kind_of_order_is_decided_in_this_method": true, "net_moment_μB_per_formula_unit": 0.0, "site_moments_μB": {"V": [1.68, -1.68], "Pd1": [0.05, -0.05], "Pd2": [0.04, -0.04]}, "list_of_orders": [{"order": "the ground state's order (spins opposed in all of the V–V pairs at 3.91 Å, none at 5.12 Å and none at 5.66 Å)", "energy_meV_per_magnetic_atom": -68}, {"order": "spins opposed in all of the V–V pairs at 3.91 Å, all at 5.12 Å and none at 5.66 Å", "energy_meV_per_magnetic_atom": -64}, {"order": "spins opposed in half of the V–V pairs at 3.91 Å, none at 5.12 Å and none at 5.66 Å", "energy_meV_per_magnetic_atom": -63}, {"order": "spins opposed in half of the V–V pairs at 3.91 Å, all at 5.12 Å and none at 5.66 Å", "energy_meV_per_magnetic_atom": -59}, {"order": "parallel spins", "energy_meV_per_magnetic_atom": 0}]}, "structure": {"cell": {"a": 4.419, "b": 5.637, "c": 13.328}, "sites": [["V", "4i", 0, 0, 0.1911], ["Pd", "4g", 0, 0.2416, 0], ["Pd", "4j", 0.5, 0, 0.3156], ["Pd", "8l", 0, 0.2643, 0.3606], ["Ge", "2c", 0.5, 0.5, 0]], "relaxed_in": "r²SCAN", "starting_structure": "a calculated one from the Alexandria database"}, "ground_state": {"method": "r²SCAN", "program": "dft", "energy_above_hull_meV_per_atom": 62}, "notes_on_the_results": {"notes": ["By their coarse meshes of k-points, the list's energies can be several meV off.", "Spins are opposed in all of the V–V pairs at 3.91 Å and in none at 4.42 Å. The spins form alternating (010) layers, 2.8 Å apart.", "This is the lowest state found from 11 collinear starts. The list's distances and energies, per V, are from rougher runs with fewer k-points, on the structure relaxed from parallel spins. With the two compared states relaxed and with the full k-points, this state lies 69 meV per V below parallel spins. The list leaves out further states, from −52 up."]}}